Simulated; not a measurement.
{"step": "MoI4* + Si* → MoI3* + SiI*", "covered_by": "Si*, 21 in the cell, or 16.9 a nm²", "face": "tetragonal MoSi₂(112)", "about": "Part of a network of reactions for the thermal atomic layer deposition of MoSi2 on itself. The slab was cut from the crystal at rev-vdW-DF2's lattice (a = 3.215, c = 7.867 Å), and is 8.3 Å thick, with its lowest 57% of atoms held and Si outermost. In rev-vdW-DF2 it had the lowest surface energy of 19 endings of 9 low-index faces that aren't polar, each in its smallest cell, at chemical potentials midway between those of the film's equilibria with its two neighbouring solids. In rev-vdW-DF2's tests of this slab with Cl, CO and an adatom, a finer k-mesh than the energies' moved an energy of adsorption by up to 0.02 eV (1.8%), a wider cell (where the site was the same) by 0.03 eV (2.3%), and more held layers by 0.09 eV (7.4%), where the percentages are of those energies' mean size. Its outer atoms shift off their symmetric places, in patterns that lie within 0.02 eV a cell of one another. The film is taken to be this form of the crystal, though it may grow in another, or be amorphous.", "method": "Plane-wave PAW DFT in our DFT code. rev-vdW-DF2 made the structures and vibrations, from starts that learned potentials proposed, and r²SCAN+rVV10, optB88-vdW and RPBE are single points on those structures. optB88-vdW is close kin to rev-vdW-DF2, so their agreement shows little. RPBE has no dispersion, so it binds large fragments too weakly, to the slab and to each other. A star marks what is adsorbed. Energies are electronic, with no zero-point energy unless they say so. PET-MAD ran with D3 dispersion. The slab is Mo24Si60, with its lowest 48 atoms held, in a cell of 1.24 nm² by 27.5 Å, with a dipole correction. Its k-mesh is 2×2 shifted for structures and 3×3 for energies, which are extrapolated from a Gaussian smearing of 0.2 eV. Each energy had a search for lower electronic states. rev-vdW-DF2's also tested for a magnet, and the other methods have spin only where it found one. In a bond or a structure the slab's atoms are marked (s) and the layer's (l), and z is from the slab's highest atom under the layer alone. Atoms count as bonded within 1.22 times the sum of their covalent radii plus 0.1 Å, and hollows of different stacking aren't told apart. Wavenumbers are with the slab held still, so by the reduced mass the stretch of a bond to one of its atoms is too low, by up to about half where that atom is much the lighter. The layer is held still too, so the stretch of a heavy atom's bond to one of its light atoms can be several times too low. The layer serves as the surface. Its atoms stay near their places in the lowest arrangement found in which all touch the slab, and none of the slab's moves by over about 1.8 Å. Each energy is taken against that layer alone. Whatever the equation names is added to the whole layer. Whether such a layer would form, or last at a process's temperature, isn't tested here. Each reactant and product is at its lowest found, in a cell of its own with the whole layer.", "the_layer_alone_in_rev-vdW-DF2": {"copies_by_their_bonds": {"Si to 1 Si": 10, "Si to 1 Mo and 2 Si": 5, "Si to 1 Mo and 3 Si": 2, "no bond to the slab": 2, "Si to 1 Mo and 1 Si": 1, "Si to 1 Mo and 4 Si": 1}, "contacts_of_bonding_length_between_copies": {"Si–Si": 33}, "it_rebuilds_the_face": "It moves atoms of the slab by up to about 1.6 Å."}, "search": "The learned potential PET-MAD began 18 scans and 40 guesses with the bonds half made, and refined the lowest. DFT tried 3 of its lowest paths, and a lower one may exist. Moves between sites are taken to be faster than the step.", "known_errors": ["Against 15 barriers of small molecules on Ru, Rh, Ir and NiAl, derived from measurements (three are those of functionals that match molecular beams, one of them RPBE), the mean absolute error was 0.41 eV (46% of the mean size) in rev-vdW-DF2, 0.50 (55%) in r²SCAN+rVV10, 0.35 (39%) in optB88-vdW and 0.16 (18%) in RPBE. On average rev-vdW-DF2 put the 7 from the gas 0.56 eV (77%) too low, the 5 splittings on the surface 0.29 eV (31%) too low and the 3 recombinations 0.28 eV (22%) too high. In rev-vdW-DF2, 29 differences between them of over 0.2 eV (0.87 on average) were 58% off, and 86% had the right sign. So rev-vdW-DF2 missed our pass mark (0.2 eV and 25%, with differences under 50% off and 85% right in sign). RPBE met it. Trends between faces are barely tested. No measured case had a halogen, a precursor or a large ligand, or was on Mo or a silicide.", "In all 26 whole reactions that were checked against tabulated enthalpies (of metal halides, carbonyls and RuO₄), all four methods put the way from the gaseous precursor to the film too far uphill, by a mean 1.6 to 1.9 eV a molecule (47% to 57% of the mean size). Their spread doesn't show this error, and how it's shared among the steps is unknown.", "That check is of clean faces. Among spectators only two values were checked, water's binding among O on Ru and CO's barrier to burning among O on Rh (with 0.44 of a layer, against the measured 0.5), and the mean absolute error was 0.18 eV (20% of the mean size) in rev-vdW-DF2, 0.33 (37%) in r²SCAN+rVV10, 0.18 (21%) in optB88-vdW and 0.27 (30%) in RPBE. These are too few for a pass.", "A lower arrangement may exist. A fragment that is no step's reactant has seldom had such a start.", "Of 161 random states and tops on covered faces, a search twice as long from another seed found one lower by over 0.1 eV for 29 (18%), by 1.12 eV at most, and only a higher one for 25. It found one for 1 of the 2 that had none.", "In 14 random cases with no spin in the narrower cells, VASP's r²SCAN+rVV10 gave the saddles' heights over their two ends within 0.008 eV of this program's on average (1.0% of their mean size), and 0.04 eV at worst."], "outcome": "The top is a saddle that was converged on DFT's forces, with a negative curvature along its mode. DFT relaxations from its two sides gave the structures before and after it. Those could stop at 0.05 eV/Å, so either may be a shelf and no true minimum.", "top_above_the_reactants_eV": {"covered": {"rev-vdW-DF2": 1.19, "r²SCAN+rVV10": 1.55, "optB88-vdW": 1.24, "RPBE": 1.04, "range": "0.51 eV, 41% of their mean size (0.36 eV without RPBE)"}}, "rise_of_the_top_from_the_clean_face_eV": {"r²SCAN+rVV10": 0.24, "optB88-vdW": 0.21, "RPBE": 0.56, "signs": "agree"}, "rates": {"about": "By transition-state theory, at kT/h over the highest in free energy of the top and the two sides, with no tunnelling, diffusion or count of equivalent paths. Where two fragments meet, a constant is per site, and is to be multiplied by both coverages. The adsorbate's atoms vibrate harmonically on a rigid slab, with imaginary modes and those under 50 cm⁻¹ raised to that, which understates the entropy of what is loosely bound. They leave out the layer's own vibrations and the entropy of its arrangements. The products apart have no energy here, so no rise to them is counted.", "°C": [200, 300, 400], "forward": {"rev-vdW-DF2_zero_point_change_to_the_top_eV": -0.01, "rev-vdW-DF2_prefactor_over_the_top_at_300_°C_per_s": "6.1e+12", "log10_rate_constant_per_s": {"rev-vdW-DF2": [0.2, 2.4, 3.9], "r²SCAN+rVV10": [-3.7, -0.8, 1.2], "optB88-vdW": [-0.3, 2.0, 3.6], "RPBE": [1.7, 3.7, 5.0], "range": [5.4, 4.5, 3.8], "range_without_RPBE": [3.9, 3.2, 2.7]}}}, "in_rev-vdW-DF2": {"apart": {"MoI4*": "Mo to 3 Si; I to 1 Si; I to 2 Si", "Si*": "Si to 3 Si"}, "along_the_path": {"before": {"eV_against_the_top_on_the_structures_mesh": -0.45, "parting_Mo1–I5_Å": 2.83, "forming_I5–Si6_Å": 3.76, "bonded": "Mo to 3 Si; I to 1 Si (×2); Si to 4 Si"}, "top": {"eV_against_the_top_on_the_structures_mesh": 0.0, "parting_Mo1–I5_Å": 3.91, "forming_I5–Si6_Å": 2.67, "bonded": "Mo to 3 Si; I to 1 Si; Si to 4 Si"}, "after": {"eV_against_the_top_on_the_structures_mesh": -0.15, "parting_Mo1–I5_Å": 4.83, "forming_I5–Si6_Å": 2.51, "bonded": "Mo to 3 Si; Si to 4 Si"}}, "at_the_top": {"bonds_to_the_slab_Å": {"Mo1–Si(l)": [2.42, 2.46, 2.48], "I4–Si(l)": [2.95], "Si6–Si(l)": [2.38, 2.49, 2.63, 2.67]}, "own_bonds_Å": {"Mo1–I2": 2.78, "Mo1–I3": 2.75, "Mo1–I4": 2.73, "I5–Si6": 2.67}, "bader_charge_e": -0.54, "bader_charges_e": {"Mo1": 0.59, "I2": -0.4, "I3": -0.35, "I4": -0.32, "I5": -0.36, "Si6": 0.31}, "work_function_eV": {"the_layer_alone": 4.62, "with_it": 5.17}, "wavenumbers_cm-1": "30i 21 29 33 34 44 51 59 70 77 93 120 186 201 213 225 231 279", "structure_Å": "Mo1 0.00 0.00 3.79; I2 0.02 2.69 4.49; I3 2.62 0.05 4.62; I4 -1.22 -2.31 4.58; I5 -3.79 0.65 4.52; Si6 -5.43 2.18 3.08; Si(l) -1.45 0.96 2.02; Si(l) 0.87 -1.93 2.53; Si(l) 0.93 0.40 1.59; Si(l) -7.91 1.96 2.23; Si(l) -4.21 3.90 1.97; Si(l) -5.35 1.00 0.88; Si(l) -6.38 3.44 0.92"}}, "notes": ["The equation's Si* is a further atom on the whole layer, which is often bound more weakly than the layer's own, and its coverage isn't the layer's. Handing the same piece to the layer's own atoms is another step, the plain splitting."], "doubts": ["Some of these results are doubtful; see the notes after them."], "notes_on_the_results": {"doubts": ["MoI4* moves distant atoms of the slab or the layer by up to 0.57 Å, so its energy may include a change of the face itself.", "Si* moves distant atoms of the slab or the layer by up to 0.55 Å, so its energy may include a change of the face itself.", "The top moves distant atoms of the slab or the layer by up to 0.52 Å, so its energy may include a change of the face itself."]}, "run_times": ["a search for a fragment's layers with the learned potential PET-MAD (113 atoms): 2,237 s on 16 vCPUs (AMD EPYC).", "anneals by molecular dynamics, and relaxations with a learned potential, and not DFT (105 atoms): 147 s on one shared H100.", "relaxations with a learned potential, and not DFT (105 atoms): 1 s on one shared H100.", "rev-vdW-DF2 relaxation of a slab in our DFT code, 5 runs (105 atoms): 83 to 235 s each on 16 vCPUs (AMD EPYC, Intel Xeon).", "rev-vdW-DF2 single point on a slab in our DFT code, with a search for lower electronic states, 6 runs (105 to 111 atoms): 18 to 607 s each on 16 vCPUs (AMD EPYC, Intel Xeon).", "a search for a fragment's poses with the learned potential PET-MAD (110 atoms): 1,048 s on 16 vCPUs (Intel Xeon).", "a search for a step's saddles with the learned potential PET-MAD (111 atoms): 1,744 s on 16 vCPUs (AMD EPYC).", "rev-vdW-DF2 search for a saddle and its ends in our DFT code, with the learned potential PET-MAD choosing the steps (111 atoms): 1,320 s on 16 vCPUs (AMD EPYC).", "r²SCAN+rVV10 single point on a slab in our DFT code, with a search for lower electronic states, 3 runs (105 to 111 atoms): 191 to 366 s each on 16 vCPUs (Intel Xeon).", "optB88-vdW single point on a slab in our DFT code, with a search for lower electronic states, 3 runs (105 to 111 atoms): 37 to 177 s each on 16 vCPUs (AMD EPYC, Intel Xeon).", "RPBE single point on a slab in our DFT code, with a search for lower electronic states, 3 runs (105 to 111 atoms): 30 to 153 s each on 16 vCPUs (AMD EPYC, Intel Xeon).", "rev-vdW-DF2 force constants of an adsorbate by finite differences in our DFT code (111 atoms): 503 s on 16 vCPUs (AMD EPYC)."]}